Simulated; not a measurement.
{"formula": "Ba2RuO5", "space_group": "I4mm", "property": "refractive index and optical absorption", "method": {"name": "r²SCAN by independent particles, moved to HSE06's gap, without excitons, local fields, phonons or spin–orbit coupling", "program": "dft"}, "notes": ["The onsets share the error of HSE06's gap. In our tests on 13 compounds of Ru, Rh or Os without moments, to which it gave under 2.3 eV, HSE06's gap was always wider than the measured one, by 0.35 eV on average.", "Coordinates of k are in the reciprocal axes of the conventional cell."], "caution": "Some of these results are doubtful; see the notes after them.", "structure": {"cell": {"a": 6.156, "c": 7.36}, "sites": [["Ba", "4b", 0, 0.5, 0], ["Ru", "2a", 0, 0, 0.2005], ["O", "2a", 0, 0, 0.9704], ["O", "8c", 0.2062, 0.2062, 0.2802]], "relaxed_in": "r²SCAN", "starting_structure": "a calculated one from the Alexandria database"}, "values": {"refractive_index_at_long_wavelengths": 2.08, "electronic_permittivity": 4.35, "refractive_index_at_589_nm": 2.29, "refractive_index_at_589_nm_by_polarisation": {"across c": 2.3, "along c": 2.25}, "birefringence_at_long_wavelengths": 0.023, "birefringence_at_589_nm": 0.049, "abbe_number": null, "onset_of_direct_absorption_at_1_per_μm_eV": 2.3, "onset_above_band_gap_eV": 0.28, "onset_of_direct_absorption_at_10_per_μm_eV": 2.33, "direct_absorption_at_589_nm_per_μm": 0, "efficiency_of_an_ideal_solar_cell_0.5_μm_thick_by_direct_absorption_percent": 8.4}, "ground_state": {"method": "r²SCAN", "program": "dft", "energy_above_hull_meV_per_atom": 106, "magnetic_order": "none"}, "notes_on_the_results": {"notes": ["The shift to HSE06's gap, of 1.46 eV, is probably set by d or f levels. It would then be false for the other transitions, and this spectrum far from the real one.", "Every transition is moved up by 1.46 eV, which makes the least direct gap 2.30 eV, as in HSE06. The band gap in HSE06 is 2.02 eV, and without phonons nothing is absorbed between the two.", "The transition across r²SCAN's least direct gap, at the zone-boundary point k = (0.5, 0.5, 0), is weak: its Kane energy 2|p|²/m is 0.03 eV, as a mean over polarisations (0.05 across c and 0.00 along c). No transition at that point up to 3.0 eV higher has a mean Kane energy of 1 eV. But absorption is strong just above that gap, so the transition across the least direct gap doesn't describe the edge.", "Up to 9 eV, the mean ε₂, smoothed, has 6 peaks, of which the lowest in energy and the most prominent are 2.1 at 2.4 eV, 5.7 at 4.8 eV, 6.1 at 6.2 eV and 5.4 at 8.3 eV.", "The mean index doesn't rise from 656 nm to 486, where it is 2.20 and 2.02, so it has no Abbe number.", "Sunlight (AM1.5G) offers 14.1 mA/cm² above the band gap of 2.02 eV, of which a film 500 nm thick on a mirror, with no reflection at its front, absorbs 5.3 by direct transitions. With only the radiative loss of a perfect absorber with that gap, a film's efficiency would be 8.4%. That is as uncertain as the absorption near the edge.", "The shift exceeds the gap that it corrects, so the strength of the absorption near the edge is uncertain.", "The remaining notes are on the crystal's structure and ground state.", "Another structure of this formula, one from OQMD in space group P4/mmm, lies 34 meV per atom below the crystal.", "At its size, the gap in r²SCAN is typically 20 to 40% too narrow, by our tests, and can be under half the real one."], "on_the_method": {"known_error": "In our test on pyrite, in which so large a shift was set by d levels, this method put the edge of absorption over 1 eV too high."}}, "run_times": {"this_property": ["HSE06 single point with band energies (8 atoms, 5×5×5 k-mesh, bands at 5 k-points): 26 s on 16 vCPUs (AMD EPYC).", "r²SCAN single point with independent-particle optics, 2 runs (8 atoms, 6×6×6 k-mesh): 13 s (1 k-point for the optics, 27 empty bands) and 4.8 min (44 empty bands) on 4 vCPUs (AMD EPYC).", "Together these used 27 vCPU-minutes."]}}